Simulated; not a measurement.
{"formula": "NiRuIrPt", "space_group": "P4mm", "property": "relaxed structure and formation energy", "method": {"name": "r²SCAN", "program": "dft", "known_error": "On magnetic metals in our tests, it missed measured formation enthalpies by 0.08 eV per atom and volumes by 2% on average. Its competing phases and elements may have used any of our builds. Put on one zero, their energies agreed within 0.13 meV per atom in nine of ten, but about one magnetic run in fifty ended in another state."}, "notes": ["A learned potential took the relaxation's first steps, and DFT finished it. No distortion of lower symmetry was looked for, except any that an order of spins or orbitals brings, so the crystal may be unstable against one.", "The values with spin–orbit coupling rest on a further run, with no atom moved and the spins started along c. All the others leave it out.", "The hull is built from a list of measured and predicted phases of these elements, in the same method. Most of those were relaxed by a learned potential and then loosely by DFT, which in a few left the potential's cell as it was.", "In our tests the cohesive energies of 22 transition metals missed by 0.4 eV per atom on average, and a compound carries its elements' errors in proportion.", "The states at the Fermi level are averaged over about 0.1 eV.", "Our list of phases has no other structure of this formula, so none was compared.", "r²SCAN can give a metal moments that are too large, or that the real one lacks, and can choose the wrong order."], "caution": "Some of these results are doubtful; see the notes after them.", "values": {"formation_energy_eV_per_atom": -0.038, "energy_above_hull_meV_per_atom": 54, "cohesive_energy_eV_per_atom": 5.98, "band_gap_eV": 0.0, "states_at_fermi_level_per_eV_per_atom": 0.9, "unenhanced_sommerfeld_coefficient_mJ_per_K2_per_mol_of_atoms": 2.12, "density_g_per_cm3": 16.89, "volume_Å3_per_atom": 13.45, "magnetic_order": "ferromagnetic", "kind_of_order_is_decided_in_this_method": false, "net_moment_μB_per_formula_unit": 0.66, "formation_energy_with_spin_orbit_eV_per_atom": -0.041, "band_gap_with_spin_orbit_eV": 0.0, "states_at_fermi_level_with_spin_orbit_per_eV_per_atom": 0.95, "dimensions_of_bonding": 3, "is_polar": true, "nearest_neighbours_Å": {"Ni–Ir": 2.61, "Ru–Ir": 2.63, "Ni–Pt": 2.65}, "neighbours": {"Ni": "4 Ir at 2.61 Å, 4 Pt at 2.65 Å and 4 Ni at 2.70 Å [cuboctahedron]", "Ru": "4 Ir at 2.63 Å, 4 Ru at 2.70 Å and 4 Pt at 2.75 Å [cuboctahedron]", "Ir": "4 Ni at 2.61 Å, 4 Ru at 2.63 Å and 4 Ir at 2.70 Å [cuboctahedron]", "Pt": "4 Ni at 2.65 Å, 4 Pt at 2.70 Å and 4 Ru at 2.75 Å [cuboctahedron]"}, "shortest_distances_of_other_pairs_Å": {"Ni–Ru": 3.59, "Ir–Pt": 3.62}, "lowest_mixture_of_other_formulas": [{"formula": "RuIr", "space_group": "Pmma", "share_of_atoms": 0.5, "formation_energy_eV_per_atom": -0.052, "structure_is_from": "our own calculations"}, {"formula": "NiPt", "space_group": "P4/mmm", "share_of_atoms": 0.5, "formation_energy_eV_per_atom": -0.132, "structure_is_from": "the Materials Project"}], "energy_above_that_mixture_meV_per_atom": 54}, "structure": {"cell": {"a": 2.695, "c": 7.404}, "sites": [["Ni", "1a", 0, 0, 0], ["Ru", "1a", 0, 0, 0.4848], ["Ir", "1b", 0.5, 0.5, 0.2406], ["Pt", "1b", 0.5, 0.5, 0.7521]], "relaxed_in": "r²SCAN", "before_relaxation": {"source": "a calculated one from the Alexandria database", "space_group": "P4mm", "cell": {"a": 2.721, "c": 7.476}, "sites": [["Ni", "1a", 0, 0, 0], ["Ru", "1a", 0, 0, 0.4841], ["Ir", "1b", 0.5, 0.5, 0.2412], ["Pt", "1b", 0.5, 0.5, 0.752]]}}, "notes_on_the_results": {"notes": ["The formation energy is relative to ferromagnetic fcc Ni, hcp Ru, fcc Ir and fcc Pt.", "The magnetic order is undecided, since the lowest states are too close to rank with confidence."]}, "run_times": {"relaxation_and_ground_state": ["The learned potential PET-OMat, first guess at the structure, which DFT may not use (4 atoms): 11 s on 4 vCPUs (AMD EPYC).", "r²SCAN single point, 13 runs: from 8 s (4 atoms, 588 k-points, light settings) to 31 s (8 atoms, 400 k-points, spin-polarised, light settings) on 4 vCPUs (AMD EPYC), summing to 3.5 min.", "r²SCAN single point, 3 runs (spin-polarised): from 23 s (16 atoms, 192 k-points, light settings) to 28 s (8 atoms, 1,944 k-points) on 16 vCPUs (AMD EPYC), summing to 76 s.", "r²SCAN relaxation (4 atoms, 726 k-points, spin-polarised, 5 steps): 24 s on 4 vCPUs (AMD EPYC).", "r²SCAN relaxation, 2 runs (spin-polarised, 5 steps): 27 s (4 atoms, 3,888 k-points) and 32 s (8 atoms, 1,944 k-points) on 16 vCPUs (AMD EPYC).", "r²SCAN single point, 2 runs (16 atoms, spin-polarised, light settings): 54 s (150 k-points) and 93 s (320 k-points) on 16 vCPUs (AMD EPYC).", "r²SCAN single point (8 atoms, 400 k-points, spin-polarised, light settings): 2.7 min on 4 vCPUs (AMD EPYC).", "r²SCAN single point with band energies (4 atoms, 3,888 k-points, bands at 355 k-points, spin-polarised): 25 s on 16 vCPUs (AMD EPYC).", "r²SCAN single point with density of states (4 atoms, 3,200 k-points, spin-polarised): 21 s on 16 vCPUs (AMD EPYC).", "r²SCAN+SOC single point with density of states (4 atoms, 3,200 k-points): 47 s on 16 vCPUs (AMD EPYC).", "Together these used 2.1 vCPU-hours."]}}